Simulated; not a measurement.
{"formula": "Ba3ZnSb2O9", "space_group": "P-3m1", "property": "lattice thermal conductivity", "of": {"temperature_K": 300}, "method": {"name": "the phonons' Boltzmann equation with three-phonon, four-phonon and isotope scattering, and wave-like tunnelling between branches, on forces from r²SCAN", "program": "The DFT code, phono3py 4.13 and FourPhonon 1.3, with our own scripts for the force constants", "known_error": "In our test of r²SCAN near 300 K on 44 crystals that are bonded in three dimensions, it lay typically 13% above single crystals' measured values and 50% above polycrystals', and one in ten was off by a factor of 2."}, "notes": ["The crystal is taken as perfectly ordered, and any mixing of its elements on one kind of site, as in a solid solution, would usually lower the conductivity, and greatly if their masses differ widely.", "The conductivity is a mean over directions, for the perfect lattice as it is at 0 K, whether or not that survives to this temperature.", "The force constants were fitted to the forces in 84 randomly displaced supercells, with Born charges found by perturbation theory with r²SCAN.", "The strongest bonds set the cubic forces' share, which says little of a loosely held atom.", "The carriers' medians are weighted by the heat that each mode carries, and that of the free path needn't be the product of the other two. These medians follow whichever modes still carry the heat, so more scattering can raise them.", "Branches are counted from the lowest at each wavevector.", "The phonons' mesh has 567 wavevectors, and a listed mode's share of the heat is that of all its equivalent wavevectors together. The modes nearest Γ also stand for the longer waves that the mesh misses, so their shares, and those of the lowest frequencies, depend on the mesh.", "Tunnelling between branches is in the conductivity, and is left out of the shares of the heat and of the medians.", "An element's sites are numbered in the order in which the structure lists them.", "Wavevectors q are in the reciprocal axes of the conventional cell.", "The values leave out spin–orbit coupling.", "The remaining notes are on the crystal's structure and ground state.", "The gap of an oxide of Zn, Cd, In or tetravalent Sn in r²SCAN is often half the real one."], "values": {"conductivity_W_per_m_K": 3.9, "conductivity_by_axis_W_per_m_K": {"a": 4.1, "b": 4.1, "c": 3.5}, "isotopically_pure_conductivity_W_per_m_K": 3.9, "conductivity_in_100_nm_grains_W_per_m_K": 2.9, "conductivity_by_axis_within_one_100_nm_grain_W_per_m_K": {"a": 3.0, "b": 3.0, "c": 2.5}, "frequency_below_which_heat_is_carried_in_100_nm_grains_cm-1": {"50%": 80, "90%": 244}, "percent_of_heat_by_the_lowest_three_branches_in_100_nm_grains": 60, "lattice_thermal_diffusivity_mm2_per_s": 1.5, "isochoric_heat_capacity_MJ_per_m3_K": 2.5, "heat_carriers": {"median_free_path_nm": 25, "median_speed_km_per_s": 3.0, "median_lifetime_ps": 7.6, "percent_of_heat_capacity_that_carries_half_the_heat": 0.66}, "frequency_below_which_heat_is_carried_cm-1": {"50%": 60, "90%": 194}, "percent_of_heat_by_frequency_cm-1": {"0 to 50": 39, "50 to 100": 33, "100 to 150": 8, "150 to 200": 10, "200 to 250": 2, "250 to 300": 2, "300 to 350": 2, "over 350": 3}, "percent_of_heat_by_branch": {"1": 17, "2": 24, "3": 30, "4": 1, "5": 2, "6": 1, "7 to 45": 26}, "modes_that_carry_the_most_heat": [{"branch": 3, "at": "q = (1/9, 0, 0)", "equivalent_wavevectors": 6, "frequency_cm-1": 44, "speed_km_per_s": 5.9, "lifetime_ps": 28, "percent_of_heat": 10.8}, {"branch": 3, "at": "q = (0, 0, 1/7)", "equivalent_wavevectors": 2, "frequency_cm-1": 42, "speed_km_per_s": 6.1, "lifetime_ps": 30, "percent_of_heat": 4.2}, {"branch": 2, "at": "q = (1/9, 0, 0)", "equivalent_wavevectors": 6, "frequency_cm-1": 26, "speed_km_per_s": 3.5, "lifetime_ps": 27, "percent_of_heat": 3.7}, {"branch": 3, "at": "q = (1/9, 0, 1/7)", "equivalent_wavevectors": 6, "frequency_cm-1": 59, "speed_km_per_s": 5.6, "lifetime_ps": 12, "percent_of_heat": 3.6}, {"branch": 1, "at": "q = (0, 1/9, 1/7)", "equivalent_wavevectors": 6, "frequency_cm-1": 36, "speed_km_per_s": 3.5, "lifetime_ps": 28, "percent_of_heat": 3.2}, {"branch": 2, "at": "q = (0, 1/9, 1/7)", "equivalent_wavevectors": 6, "frequency_cm-1": 36, "speed_km_per_s": 3.5, "lifetime_ps": 25, "percent_of_heat": 3.0}, {"branch": 2, "at": "q = (1/9, 0, 1/7)", "equivalent_wavevectors": 6, "frequency_cm-1": 36, "speed_km_per_s": 3.6, "lifetime_ps": 21, "percent_of_heat": 2.5}, {"branch": 3, "at": "q = (1/9, 1/9, 1/7)", "equivalent_wavevectors": 12, "frequency_cm-1": 81, "speed_km_per_s": 4.9, "lifetime_ps": 5.6, "percent_of_heat": 2.1}], "heat_capacity_weighted_anharmonic_linewidth_percent_of_frequency": 2.4, "cubic_forces_at_classical_thermal_displacements_percent_of_harmonic": 16, "four_phonon_percent_of_heat_carrying_phonons_scattering": 8, "tunnelling_percent_of_conductivity": 11}, "structure": {"cell": {"a": 5.778, "c": 7.109}, "sites": [["Ba", "1a", 0, 0, 0], ["Ba", "2d", "1/3", "2/3", 0.3443], ["Zn", "1b", 0, 0, 0.5], ["Sb", "2d", "1/3", "2/3", 0.828], ["O", "3e", 0.5, 0, 0], ["O", "6i", 0.1707, 0.8293, 0.6772]], "relaxed_in": "r²SCAN", "starting_structure": "a calculated one from the Open Quantum Materials Database"}, "ground_state": {"method": "r²SCAN", "program": "dft", "energy_above_hull_meV_per_atom": 0, "magnetic_order": "none"}, "notes_on_the_results": {"notes": ["The conductivity would be 8% higher without four-phonon scattering, and 1% higher in the relaxation-time approximation.", "Our own correction for the longest sound waves, which phono3py's mesh samples poorly, gives 14% of the conductivity.", "The grains' walls are taken to scatter every phonon. The conductivity in grains includes 0.43 W/(m K) of tunnelling, which was calculated again with the walls' scattering added to the modes' widths. The values by axis within one grain include tunnelling.", "Tunnelling isn't calculated again for the mean values without four-phonon scattering and with one isotope of each element, but is held at 0.43 W/(m K).", "By the fitted force constants, the lowest optical mode at Γ is 100 cm⁻¹, moving the atoms mostly along c, with 81% of its kinetic energy on Ba (63% on Ba1 and 19% on Ba2) and 12% on Zn; and the lowest mode of the waves that double the cell, at A, is 57 cm⁻¹, moving the atoms mostly perpendicular to c, with 49% of its kinetic energy on Ba (31% on Ba1 and 18% on Ba2), 34% on Sb and 17% on O. A mode can be low because its atoms are heavy, so these shares needn't show which atom is held most loosely.", "A separate calculation of its harmonic spectrum, by frozen waves, found no imaginary mode at its own wavevectors."]}, "run_times": {"this_property": ["Drawing of randomly displaced supercells: 2 s on 4 vCPUs (AMD EPYC).", "r²SCAN single point, 80 runs: from 5 s (60 atoms, 6 k-points) to 54 s (75 atoms, 2×2×2 k-mesh) on 16 vCPUs, summing to 23 min.", "r²SCAN single point, 8 runs (45 atoms): from 26 s (2×2×2 k-mesh) to 36 s (9 k-points) on 4 vCPUs (Intel Xeon), summing to 4.1 min.", "r²SCAN DFPT permittivity and Born charges with their ground state (15 atoms, 135 k-points, further k-points of its own for the field's response): 87 s on 16 vCPUs (Intel Xeon).", "phono3py and FourPhonon, phonon Boltzmann transport with three-phonon scattering and randomly sampled four-phonon processes, after a fit of force constants to given forces (15 atoms, 567 three-phonon q-points): 6.2 min on 16 vCPUs (AMD EPYC).", "Together these used 8.6 vCPU-hours."]}}